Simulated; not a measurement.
{"subject": "a clean grain boundary", "material": "W (bcc)", "boundary": "Σ5 (210)[001] symmetric tilt boundary", "method": "Plane-wave PAW DFT in our DFT code, at 0 K, without vibrations or spin–orbit coupling. The cell is a periodic bicrystal of 146 atoms, with two equivalent boundaries about 13 Å apart. r²SCAN relaxed its atoms (to 0.01 eV/Å, from a shaken start in place of the program's test for saddles) and its third vector, with the other two held at r²SCAN's bulk lattice. The boundary's energy is the bicrystal's excess over the perfect crystal, on the same k-points in the plane. The work of separation is the energy to part one boundary into two faces in the same repeat, so it has no plastic work and no larger reconstruction. The faces are as the cut leaves them, and may keep part of the boundary. r²SCAN relaxed the faces on a coarser mesh, and their energy is on the bicrystal's. The values in PBEsol and RPBE are single points on r²SCAN's structures, scaled evenly to each method's own bulk volume. The bicrystal's mesh has 36 k-points, a Gaussian smearing of 0.15 eV is extrapolated to none, and the smooth cutoff's middle is 450 eV in r²SCAN, 450 eV in PBEsol and 450 eV in RPBE. The search for lower electronic states was on for these energies.", "search": "Potentials only proposed the structures. 7,752 trials, many with annealing, varied the grains' slide and the boundary's number of atoms, in repeats of up to 4 coincidence cells. Most ran on the learned potential NEP89, and the learned potential PET-MAD ranked the best. The first two searches, which were independent, ended on the same energy. r²SCAN relaxed 7 candidates, and this is the lowest that ended soundly, or the simplest within 0.003 J/m² plus 0.7% of it. The cut is the weakest that the potential found among 122 flat and wavy ones, with the two weakest compared in r²SCAN.", "lab_check": "This sort missed its lab check, of clean boundaries in metals. The median of three of our higher-energy boundaries stood for a polycrystal. The energies were measured hot, and ours are at 0 K. Works of separation are unchecked.", "our_tests": "These are of samples from all our crystals. Of 62 boundaries searched again, about three times as long and from other seeds, 4 fell by 3 to 5% in energy and no other by over 1%. In 30, grains 1.7 times as thick changed the energy by 1.3% on average (at most 6.5%), and the excess volume by 0.03 Å (10% of its mean). Relaxing 13 again, with no symmetry and the program's own tolerances and test for saddles, left 12 within 0.5%, while one grain of the other transformed. On six, VASP's r²SCAN was within 3% of our DFT code's in the work of separation, and in the energy within 4%, or 0.003 J/m² for a twin of 0.02.", "geometry": {"relation": "The upper grain is the lower one turned by 180° about the boundary's normal.", "disorientation_deg": 36.9, "lower_grain's_directions": {"x": "[001]", "y": "[1-20]"}, "r²SCAN_lattice_constants_A": [3.169, 3.169, 3.169], "in_series": ["symmetric tilt about [001], at 53.1° (the tilt angle, which is 0° on (100))", "symmetric tilt about [11-2], at 101.5° (the tilt angle, which is 0° on (1-10))", "the misorientation of the (310) twin, on other planes through [001], at 45.0° (the plane's inclination to (310))"]}, "boundary_energy_J_m2": {"r²SCAN": 2.856, "PBEsol": 2.702, "RPBE": 2.534}, "work_of_separation_J_m2": {"r²SCAN": 5.21, "PBEsol": 5.43, "RPBE": 4.53}, "agreement": "The methods agree on the sign of the boundary's energy, and span 11% of r²SCAN's value. The methods agree on the sign of the work of separation, and span 17% of r²SCAN's value.", "r²SCAN_form": {"about": "A bond joins atoms within 3.83 Å. An atom is disturbed if its nearest shells, of twelve or more atoms, lie, as a root mean square, over a tenth of the shortest bond from their places in either grain. A hole's radius is the distance from its middle to the nearest nucleus. Counts are for one boundary.", "excess_volume_A3_per_A2": 0.3, "repeat_in_coincidence_cells": 4, "repeat's_area_A2": 89.8, "the_boundary's_plane_is": "no mirror or glide plane", "disturbed_atoms_per_nm2": 36.7, "net_bonds_missing_per_nm2": 4.5, "bonds_cut_in_separation_per_nm2": 59.0, "shortest_distances_A": {"bicrystal": {"W–W": 2.52}, "bulk": {"W–W": 2.74}}, "roomiest_hole's_radius_A": {"bicrystal": 2.09, "bulk": 1.77}}, "r²SCAN_sites": {"about": "The 12 most disturbed of the boundary's unlike sites, and then the bulk's.", "columns": ["element", "height_over_the_boundary_A", "in_each_repeat", "bonds", "shortest_bond_A", "mean_bond_A", "voronoi_volume_A3", "bader_charge_e"], "rows": [["W", 0.0, 1, 16, 2.52, 3.15, 16.7, -0.03], ["W", 0.14, 2, 14, 2.54, 3.05, 16.8, -0.03], ["W", 0.32, 2, 12, 2.52, 2.89, 16.1, -0.09], ["W", 1.03, 2, 14, 2.62, 3.02, 16.5, -0.04], ["W", 1.05, 2, 13, 2.59, 2.93, 16.4, -0.05], ["W", 1.06, 2, 13, 2.62, 2.92, 16.3, -0.06], ["W", 1.43, 2, 15, 2.73, 3.09, 18.7, 0.09], ["W", 1.06, 2, 13, 2.62, 2.91, 16.1, -0.09], ["W", 1.46, 2, 15, 2.74, 3.08, 18.3, 0.09], ["W", 2.29, 2, 14, 2.63, 2.99, 16.8, 0.02], ["W", 1.52, 2, 15, 2.74, 3.08, 18.1, 0.1], ["W", 1.56, 2, 15, 2.72, 3.08, 18.0, 0.12], ["W", "bulk", null, 14, 2.74, 2.93, 15.9, 0.0]]}, "r²SCAN_other_forms": [{"repeat_in_coincidence_cells": 1, "boundary_energy_J_m2": 2.891, "excess_volume_A3_per_A2": 0.35}, {"repeat_in_coincidence_cells": 1, "boundary_energy_J_m2": 2.943, "excess_volume_A3_per_A2": 0.35}], "r²SCAN_structure": {"about": "The relaxed bicrystal, in Cartesian Å. One boundary lies at z = 13.23, and the other at about 0.", "cell": [[12.676, 0.0, 0.0], [0.0, 7.086, 0.0], [0.0, 0.0, 26.468]], "atoms": ["W 3.17 1.64 0.00", "W 10.77 1.75 0.14", "W 0.67 1.75 0.32", "W 5.54 4.14 1.03", "W 8.75 4.18 1.05", "W 2.37 4.17 1.06", "W 11.91 4.21 1.06", "W 7.13 6.47 1.43", "W 4.02 6.43 1.46", "W 10.30 6.39 1.52", "W 0.83 6.36 1.56", "W 5.57 1.44 2.29", "W 8.79 1.42 2.39", "W 2.39 1.40 2.48", "W 11.91 1.38 2.52", "W 7.16 3.55 3.09", "W 3.97 3.55 3.10", "W 10.34 3.54 3.12", "W 0.80 3.53 3.14", "W 5.57 5.70 3.71", "W 8.74 5.69 3.74", "W 2.40 5.68 3.77", "W 11.91 5.68 3.79", "W 7.15 0.71 4.46", "W 3.99 0.70 4.48", "W 10.32 0.70 4.51", "W 0.82 0.70 4.53", "W 5.57 2.84 5.18", "W 8.74 2.84 5.21", "W 2.40 2.84 5.24", "W 11.91 2.84 5.26", "W 7.15 4.97 5.87", "W 3.99 4.97 5.88", "W 10.32 4.97 5.90", "W 0.82 4.97 5.92", "W 5.57 0.01 6.58", "W 8.74 0.00 6.60", "W 2.40 7.08 6.63", "W 11.91 7.08 6.65", "W 7.15 2.12 7.32", "W 3.99 2.12 7.33", "W 10.32 2.12 7.35", "W 0.82 2.12 7.36", "W 5.57 4.25 7.97", "W 8.74 4.25 7.99", "W 2.40 4.25 8.03", "W 11.91 4.25 8.05", "W 7.15 6.39 8.70", "W 3.98 6.39 8.72", "W 10.33 6.39 8.75", "W 0.82 6.38 8.77", "W 5.57 1.41 9.45", "W 8.74 1.40 9.47", "W 2.40 1.39 9.49", "W 11.91 1.38 9.53", "W 7.14 3.56 10.10", "W 4.00 3.54 10.11", "W 10.31 3.54 10.13", "W 0.82 3.54 10.14", "W 5.57 5.71 10.71", "W 8.72 5.69 10.75", "W 2.45 5.67 10.84", "W 11.90 5.64 10.94", "W 7.17 0.72 11.67", "W 3.96 0.69 11.72", "W 10.35 0.66 11.77", "W 0.79 0.62 11.80", "W 5.57 2.87 12.17", "W 8.70 2.92 12.18", "W 2.42 2.91 12.18", "W 11.88 2.95 12.20", "W 7.01 5.33 12.92", "W 4.43 5.34 13.09", "W 9.51 5.44 13.23", "W 1.91 5.34 13.38", "W 12.01 5.33 13.55", "W 7.13 2.95 14.27", "W 3.92 2.91 14.29", "W 10.31 2.92 14.29", "W 0.77 2.87 14.30", "W 5.54 0.62 14.66", "W 8.66 0.66 14.70", "W 2.38 0.69 14.75", "W 11.84 0.72 14.80", "W 7.11 5.64 15.53", "W 3.89 5.67 15.63", "W 10.29 5.69 15.72", "W 0.77 5.71 15.76", "W 5.51 3.54 16.33", "W 8.71 3.54 16.34", "W 2.33 3.54 16.36", "W 11.87 3.56 16.37", "W 7.10 1.38 16.94", "W 3.94 1.39 16.98", "W 10.28 1.40 17.00", "W 0.77 1.41 17.02", "W 5.52 6.38 17.69", "W 8.68 6.39 17.72", "W 2.36 6.39 17.75", "W 11.86 6.39 17.77", "W 7.10 4.25 18.42", "W 3.93 4.25 18.44", "W 10.28 4.25 18.47", "W 0.77 4.25 18.50", "W 5.52 2.12 19.11", "W 8.69 2.12 19.12", "W 2.35 2.12 19.14", "W 11.86 2.12 19.15", "W 7.11 7.08 19.81", "W 3.94 7.08 19.84", "W 10.27 0.00 19.86", "W 0.77 0.01 19.89", "W 5.52 4.97 20.55", "W 8.69 4.97 20.57", "W 2.35 4.97 20.58", "W 11.86 4.97 20.60", "W 7.11 2.84 21.21", "W 3.94 2.84 21.23", "W 10.27 2.84 21.26", "W 0.77 2.84 21.28", "W 5.52 0.70 21.93", "W 8.69 0.70 21.96", "W 2.34 0.70 21.98", "W 11.86 0.71 22.01", "W 7.11 5.68 22.68", "W 3.94 5.68 22.70", "W 10.27 5.69 22.73", "W 0.77 5.70 22.76", "W 5.54 3.53 23.33", "W 8.67 3.54 23.35", "W 2.37 3.55 23.36", "W 11.85 3.55 23.38", "W 7.11 1.38 23.95", "W 3.95 1.40 23.98", "W 10.22 1.42 24.07", "W 0.77 1.44 24.17", "W 5.50 6.36 24.90", "W 8.72 6.39 24.95", "W 2.32 6.43 25.01", "W 11.88 6.47 25.04", "W 7.11 4.21 25.40", "W 3.97 4.17 25.41", "W 10.26 4.18 25.42", "W 0.79 4.14 25.43", "W 5.67 1.75 26.15", "W 8.25 1.75 26.33"]}, "run_times": ["search for the boundary's low forms, on the learned potential NEP89 (in LAMMPS) and the learned potential PET-MAD, 2 runs: 1,159 to 1,306 s each on 16 vCPUs (AMD EPYC).", "r²SCAN relaxation of the bulk, in our DFT code (1 atoms): 18 s on 16 vCPUs (AMD EPYC).", "r²SCAN relaxation of one form of the boundary, with single points of it and of the perfect crystal, in our DFT code, 2 runs (138 to 146 atoms): 267 to 395 s each on 32 vCPUs (AMD EPYC).", "r²SCAN relaxation of one form of the boundary, with single points of it and of the perfect crystal, in our DFT code, 4 runs (36 to 72 atoms): 118 to 279 s each on 16 vCPUs (AMD EPYC).", "r²SCAN relaxation of one form of the boundary, with single points of it and of the perfect crystal, in our DFT code (34 atoms): 208 s on 8 vCPUs (AMD EPYC).", "search for the boundary's lowest vacancy and self-interstitial, on the search's potentials, 2 runs (136 to 146 atoms): 56 to 76 s each on 16 vCPUs (AMD EPYC).", "r²SCAN relaxation of the boundary's supercell, in our DFT code, 5 runs (136 to 146 atoms): 81 to 194 s each on 16 vCPUs (AMD EPYC).", "search for the weakest cut, on the learned potential PET-MAD, 2 runs (68 to 146 atoms): 75 to 220 s each on 16 vCPUs (AMD EPYC).", "r²SCAN relaxation and single point of the cleaved cell, in our DFT code, 2 runs (68 atoms): 762 to 889 s each on 16 vCPUs (AMD EPYC).", "r²SCAN relaxation and single point of the cleaved cell, in our DFT code, 2 runs (146 atoms): 957 to 1,033 s each on 32 vCPUs (AMD EPYC).", "r²SCAN single points of the bicrystal and the perfect crystal, in our DFT code (146 atoms): 622 s on 32 vCPUs (AMD EPYC).", "PBEsol relaxation of the bulk, in our DFT code (1 atoms): 13 s on 16 vCPUs (AMD EPYC).", "PBEsol single points of the bicrystal and the perfect crystal, in our DFT code (146 atoms): 367 s on 32 vCPUs (AMD EPYC).", "PBEsol single point of the cleaved cell, in our DFT code (146 atoms): 455 s on 32 vCPUs (AMD EPYC).", "RPBE relaxation of the bulk, in our DFT code (1 atoms): 14 s on 16 vCPUs (AMD EPYC).", "RPBE single points of the bicrystal and the perfect crystal, in our DFT code (146 atoms): 311 s on 32 vCPUs (AMD EPYC).", "RPBE single point of the cleaved cell, in our DFT code (146 atoms): 424 s on 32 vCPUs (AMD EPYC).", "r²SCAN single points of the bicrystal and the perfect crystal, in our DFT code, 2 runs (36 to 40 atoms): 150 to 211 s each on 16 vCPUs (AMD EPYC)."]}